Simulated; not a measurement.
{"formula": "AgCd2AlO4", "space_group": "I-42m", "property": "Seebeck coefficient against doping and temperature", "of": {"carriers": "electrons"}, "method": {"name": "Boltzmann equation at a constant relaxation time, on r²SCAN's bands with spin–orbit coupling", "program": "The DFT code and BoltzTraP2 26.3.1", "known_error": "In our tests on 18 doped crystals with gaps under 1 eV in r²SCAN, it missed 76 measured coefficients by 24 μV/K in the median, and nine in ten by under 100."}, "notes": ["BoltzTraP2 interpolated the bands from 121 k-points that symmetry leaves distinct, and misses further points near the edges by about 1 meV.", "The undoped values hang on the gap, and the coefficient above all on the assumption that electrons and holes have the same relaxation time.", "Each mass is that of one parabolic band with as many electrons and the same conductivity or Seebeck coefficient. Those are of the electrons alone, and count the undoped crystal's own among them.", "The values without an axis are for grains of all orientations side by side.", "While one sign of carrier conducts, the coefficient depends on how the relaxation time changes with energy, and not on its length. The second set of values has scattering in proportion to the density of states, which in doped crystals missed measurements by more, nearly always falling short, and sometimes had the wrong sign.", "The highest power factor is sought among the dopings of 10¹⁷ to 10²¹ per cm³ that give the coefficient the carriers' own sign, and leave the Fermi level within 0.5 eV of the gap.", "Doping only moves the Fermi level in the static crystal's bands, which is crude at 10²¹ per cm³. Phonon drag and polarons are left out, and whether the crystal can be so doped or so heated isn't calculated.", "The remaining notes are on the crystal's structure and ground state.", "r²SCAN puts Cu's and Ag's filled d levels too high, so such a compound's gap is typically 0.8 to 1.5 eV too narrow, and can close."], "caution": "Some of these results are doubtful; see the notes after them.", "values": {"net_doping_per_cm3": [1e+18, 1e+19, 1e+20, 1e+21], "seebeck_coefficient_microvolt_per_K": {"300 K": [-295, -131, -37, null], "600 K": [-160, -166, -72, null], "900 K": [-124, -129, -101, null]}, "seebeck_coefficient_with_scattering_by_density_of_states_microvolt_per_K": {"300 K": [-250, -90, -16, null], "600 K": [-173, -136, -36, null], "900 K": [-126, -118, -56, null]}, "seebeck_coefficient_by_axis_microvolt_per_K": {"a": {"300 K": [-292, -132, -37, null], "600 K": [-132, -157, -73, null], "900 K": [-100, -111, -101, null]}, "c": {"300 K": [-299, -130, -36, null], "600 K": [-218, -183, -71, null], "900 K": [-174, -166, -101, null]}}, "conductivity_over_relaxation_time_1e18_per_ohm_m_s": {"300 K": [0.12, 1.1, 9.0, null], "600 K": [0.92, 1.4, 8.9, null], "900 K": [3.0, 3.3, 8.9, null]}, "conductivity_over_relaxation_time_by_axis_1e18_per_ohm_m_s": {"a": {"300 K": [0.12, 1.1, 8.9, null], "600 K": [0.93, 1.4, 8.8, null], "900 K": [3.1, 3.3, 8.8, null]}, "c": {"300 K": [0.13, 1.2, 9.2, null], "600 K": [0.9, 1.5, 9.1, null], "900 K": [2.9, 3.2, 9.0, null]}}, "undoped_seebeck_coefficient_microvolt_per_K": {"300 K": -307, "600 K": -157, "900 K": -123}, "undoped_seebeck_coefficient_with_scattering_by_density_of_states_microvolt_per_K": {"300 K": -367, "600 K": -177, "900 K": -127}, "undoped_seebeck_coefficient_by_axis_microvolt_per_K": {"a": {"300 K": -259, "600 K": -126, "900 K": -99}, "c": {"300 K": -406, "600 K": -222, "900 K": -175}}, "undoped_conductivity_over_relaxation_time_1e18_per_ohm_m_s": {"300 K": 0.033, "600 K": 0.88, "900 K": 3.0}, "undoped_conductivity_over_relaxation_time_by_axis_1e18_per_ohm_m_s": {"a": {"300 K": 0.033, "600 K": 0.9, "900 K": 3.0}, "c": {"300 K": 0.032, "600 K": 0.85, "900 K": 2.8}}, "undoped_carriers_of_each_sign_per_cm3": {"300 K": 2.5e+17, "600 K": 7.6e+18, "900 K": 2.8e+19}, "fermi_level_above_the_conduction_band_bottom_eV": {"300 K": [-0.02, 0.06, 0.29, null], "600 K": [0.01, 0.05, 0.28, null], "900 K": [0.08, 0.1, 0.27, null]}, "conductivity_mass_in_electron_masses": {"300 K": [0.24, 0.25, 0.31, null], "600 K": [0.27, 0.27, 0.32, null], "900 K": [0.3, 0.3, 0.33, null]}, "seebeck_mass_in_electron_masses": {"300 K": [0.23, 0.23, 0.26, null], "600 K": [0.24, 0.24, 0.27, null], "900 K": [0.26, 0.26, 0.27, null]}, "highest_power_factor_over_relaxation_time_1e10_W_per_m_K2_s": {"300 K": 1.9, "600 K": 5.2, "900 K": 9.1}, "doping_at_that_power_factor_per_cm3": {"300 K": 1e+19, "600 K": 4e+19, "900 K": 1e+20}, "seebeck_coefficient_at_that_power_factor_microvolt_per_K": {"300 K": -131, "600 K": -116, "900 K": -100}, "gap_of_these_bands_eV": 0.25}, "structure": {"cell": {"a": 5.116, "c": 8.756}, "sites": [["Ag", "2a", 0, 0, 0], ["Cd", "4d", 0, 0.5, 0.25], ["Al", "2b", 0, 0, 0.5], ["O", "8i", 0.2011, 0.2011, 0.3854]], "relaxed_in": "r²SCAN", "starting_structure": "a calculated one from the Alexandria database"}, "ground_state": {"method": "r²SCAN", "program": "dft", "energy_above_hull_meV_per_atom": 93, "magnetic_order": "none"}, "notes_on_the_results": {"notes": ["The undoped crystal's own electrons and holes change the coefficient by 10 μV/K or more up to 10¹⁸ per cm³ at 300 K, up to 10¹⁹ at 600 K and up to 10¹⁹ at 900 K, and the second set's often at heavier doping and lower temperature too. Those values hang on the gap, and on giving electrons and holes the same relaxation time. r²SCAN usually makes a gap too narrow. HSE06 gives these bands a gap of 1.34 eV.", "The bands have a gap of 0.25 eV, against a gap of 0.28 eV without spin–orbit coupling.", "Within 0.3 eV of their bottom, the conduction bands have minima at Γ (one valley).", "A null Seebeck coefficient at one doping is where the Fermi level would lie over 0.5 eV beyond the gap, which wasn't calculated."]}, "run_times": {"this_property": ["r²SCAN+SOC single point with band energies, 3 runs (8 atoms, 200 k-points): from 8 s (bands at 19 k-points) to 18 s (bands at 103 k-points) on 16 vCPUs (AMD EPYC), summing to 37 s.", "BoltzTraP2, band interpolation and Boltzmann transport (8 atoms, 10 bands, 121 irreducible k-points): 7 s on 4 vCPUs (Intel Xeon).", "BoltzTraP2, band interpolation and search for valleys (8 atoms, 10 bands, 121 irreducible k-points): 2 s on 4 vCPUs (Intel Xeon).", "Together these used 10 vCPU-minutes."]}}